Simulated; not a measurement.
{"formula": "Cs4TlNp3O12", "space_group": "I4/mmm", "property": "magnetic ground state among collinear orders", "method": {"name": "r²SCAN+U (U = 1 eV on Np)", "program": "dft", "known_error": "Our tests don't give its error for the magnetic order of a compound of Np or Pu, and it can choose the wrong order, or give one to a crystal that really has none."}, "notes": ["The moments are spins alone, and a site's is that within a sphere whose radius is about 0.4 of its atom's shortest bond.", "A label such as Np2 counts that element's sites, in the structure's order.", "The values with spin–orbit coupling rest on a further run, with no atom moved and the spins started along c. All the others leave it out. A small change in an actinide's spin doesn't show that the coupling matters little.", "The moments on neptunium are the spins alone, without the orbital moment, which opposes the spin and is usually as large or larger. The real moments on neptunium, and their order, may be quite different, or they may vanish.", "With spin–orbit coupling a gap in r²SCAN+U is usually too narrow, so it needn't be nearer the real one than the gap without.", "With a U, an order of the f orbitals can distort a crystal far more than it really does."], "caution": "Some of these results are doubtful; see the notes after them.", "structure": {"cell": {"a": 8.99, "c": 8.946}, "sites": [["Cs", "8f", 0.25, 0.25, 0.25], ["Tl", "2a", 0, 0, 0], ["Np", "2b", 0, 0, 0.5], ["Np", "4c", 0, 0.5, 0], ["O", "4d", 0, 0.5, 0.25], ["O", "4e", 0, 0, 0.294], ["O", "8i", 0.2961, 0, 0], ["O", "8j", 0.2598, 0.5, 0]], "relaxed_in": "r²SCAN+U (U = 1 eV on Np)", "starting_structure": "a calculated one from the Alexandria database"}, "values": {"magnetic_order": "antiferromagnetic", "kind_of_order_is_decided_in_this_method": true, "net_moment_μB_per_formula_unit": 0.0, "site_moments_μB": {"Np2": [0.9, -0.9], "O3": [0.04, -0.04]}, "with_spin_orbit": {"sizes_of_spin_moments_μB": {"Np": {"from": 0.0, "to": 0.83}}}, "without_it_on_the_same_k_points": {"sizes_of_spin_moments_μB": {"Np": {"from": 0.0, "to": 0.9}}}, "list_of_orders": [{"order": "spins opposed in all of the Np2–Np2 pairs at 4.47 Å and half at 6.36 Å", "energy_meV_per_magnetic_atom": -6.8}, {"order": "spins opposed in all of the Np2–Np2 pairs at 4.47 Å and none at 6.36 Å", "energy_meV_per_magnetic_atom": -6.8}, {"order": "the ground state's order (spins opposed in all of the Np2–Np2 pairs at 4.47 Å and all at 6.36 Å)", "energy_meV_per_magnetic_atom": -6.7}, {"order": "spins opposed in half of the Np2–Np2 pairs at 4.47 Å and half at 6.36 Å", "energy_meV_per_magnetic_atom": -3.5}, {"order": "parallel spins", "energy_meV_per_magnetic_atom": 0}]}, "ground_state": {"method": "r²SCAN+U", "program": "dft", "energy_above_hull_meV_per_atom": 47}, "notes_on_the_results": {"notes": ["By their coarse meshes of k-points, the list's energies can be several meV off.", "The crystal's relaxation began in space group Im-3m with 20 atoms in the primitive cell, and didn't keep that symmetry.", "Spins are opposed in all of the Np2–Np2 pairs at 4.47 Å and in all at 6.36 Å. The spins form alternating (101) layers, 3.2 Å apart. In the usual cubic axes of the undistorted crystal, they are (110) layers. The pairs that O bridges at over 140° are Np–O–Np at 4.47 Å (180°), all opposed.", "This is the lowest state found from eight collinear starts. The list's distances and energies, per magnetic atom, are from rougher runs with fewer k-points, on the structure relaxed from parallel spins. With the full k-points, and relaxed only where that promised a gain, this state lies 6.7 meV per magnetic atom below parallel spins. Relaxing this order promised next to no gain, so its structure is the one to which the parallel start relaxed. The order that is lowest in the list has no final run to set against this one, so the pattern of the opposed spins is in doubt. The list leaves out further states, from −0.2 up. The atoms that count as magnetic here are 2/3 of the Np.", "The electrons with a U may settle in several states, and this is the lowest that a search found in this cell. The orbitals with a U have less symmetry than the starting structure, and the atoms were free to follow. A run that starts from free atoms' orbitals, with high parallel spins, ends instead in a metal. That lies 8 meV per atom above the lowest state that a search of the orbitals finds, with both on a starting guess that a learned potential had relaxed and DFT hadn't."]}}